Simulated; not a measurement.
{"formula": "Ni4InSi", "space_group": "Pmc2_1", "property": "electric field gradients and quadrupole couplings", "method": {"name": "r²SCAN", "program": "our DFT code", "known_error": "In our tests on 74 crystals, 83 quadrupole couplings of various elements lay typically 10% from the measured ones, and within 25% four times in five, though small ones can be far off."}, "notes": ["The gradients are for atoms at rest. Vzz is the tensor's principal value of largest size. A coupling is the size of eQVzz/h, for the isotope's tabulated quadrupole moment Q (Stone, IAEA, INDC(NDS)-0833, 2021). A site's number counts its element's sites in the structure's order.", "Spin–orbit coupling is left out, which can move the gradients at and beside In. In our tests it moved some heavy elements' by next to nothing, and Bi's in Bi₂Se₃ by over half.", "The gradient at Ni1, Ni2, Ni3 and Ni4 is less sure than the known error says. In our repeats of gradients over 0.3 × 10²¹ V/m² that passed our other checks, our DFT code's and VASP's sizes differed by over a quarter at 17 of 48 sites of Ni and 12 of 44 of Ir, against 4% of all others."], "caution": "Some of these results are doubtful; see the notes after them.", "structure": {"cell": {"a": 3.826, "b": 7.533, "c": 5.075}, "sites": [["Ni", "2a", 0, 0.0333, 0], ["Ni", "2a", 0, 0.2812, 0.3659], ["Ni", "2b", 0.5, 0.1588, 0.6833], ["Ni", "2b", 0.5, 0.4499, 0.1526], ["In", "2a", 0, 0.3626, 0.849], ["Si", "2b", 0.5, 0.1401, 0.2308]], "relaxed_in": "r²SCAN", "starting_structure": "a guess, made by putting other elements into a structure that a learned potential had relaxed, and scaling its cell"}, "values": {"sites": {"Ni1": {"Vzz_1e21_V_per_m2": 3.21, "asymmetry": 0.94, "isotope": "61Ni", "quadrupole_coupling_size_MHz": 12.6, "highest_NQR_line_MHz": 7.14}, "Ni2": {"Vzz_1e21_V_per_m2": -2.77, "asymmetry": 0.05, "isotope": "61Ni", "quadrupole_coupling_size_MHz": 10.9, "highest_NQR_line_MHz": 5.43}, "Ni3": {"Vzz_1e21_V_per_m2": -4.12, "asymmetry": 0.33, "isotope": "61Ni", "quadrupole_coupling_size_MHz": 16.1, "highest_NQR_line_MHz": 8.21}, "Ni4": {"Vzz_1e21_V_per_m2": 1.9, "asymmetry": 0.69, "isotope": "61Ni", "quadrupole_coupling_size_MHz": 7.44, "highest_NQR_line_MHz": 4.0}, "In": {"Vzz_1e21_V_per_m2": 4.74, "asymmetry": 0.14, "Vzz_axis": "at 50° to its shortest bond (to Ni)", "isotope": "115In", "quadrupole_coupling_size_MHz": 88.5, "highest_NQR_line_MHz": 14.7}, "Si": {"Vzz_1e21_V_per_m2": 3.22, "asymmetry": 0.28}}}, "ground_state": {"method": "r²SCAN", "program": "our DFT code", "energy_above_hull_meV_per_atom": 108, "magnetic_order": "none"}, "notes_on_the_results": {"notes": ["Among the atoms of In, Vzz lies along 2 different directions.", "By Löwdin's projections, In's p orbital along the axis of Vzz holds 0.82 electrons, and the two across it 0.90 each on average. These counts move charge from anions to cations, so they compare only between sites with like neighbours, and to about 0.03 electron. In our tests an imbalance of under 0.2 electron followed the gradient poorly.", "At Ni1, Ni2, Ni3, Ni4 and Si, a coarser mesh of k-points may change the gradient by up to a quarter, or by 0.04 × 10²¹ V/m² where it is small.", "Where the asymmetry is near 1, Vzz's sign and axis say little."]}, "run_times": {"this_property": ["Our DFT code, r²SCAN single point with electric field gradients (12 atoms, 1,296 k-points): 41 s on 16 vCPUs (AMD EPYC).", "Our DFT code, r²SCAN single point with electric field gradients (12 atoms, 600 k-points): 89 s on 4 vCPUs (AMD EPYC).", "Our DFT code, r²SCAN single point (12 atoms, 600 k-points): 69 s on 4 vCPUs (AMD EPYC).", "Together these used 21 vCPU-minutes."]}}